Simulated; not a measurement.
{"formula": "BiSb2Se4", "space_group": "Cmcm", "property": "orbital make-up of the electronic states", "method": {"name": "r²SCAN+rVV10, with Löwdin's projections of the states", "program": "our DFT code", "known_error": "In our tests on 61 crystals, our DFT code and VASP agreed within 0.05 eV on a centre and 1 point on a share nine times in ten, but another choice of orbitals often changes a share by 10 to 60% of itself, and typically moves a centre by 0.1 eV, or by 0.3 for an early metal's d and 0.7 for a metal's p."}, "notes": ["Our DFT code projects the states on free atoms' orbitals, made orthogonal by Löwdin's method, and our own script averages over energy, so counts and shares are approximate.", "A shell's centre is the mean energy of the middle 80% of its filled states, over all its element's atoms, and its marks are the means around their 10% and 90% points. Its count includes its share of the bonds, so a formally empty shell has one too.", "Energies are from the Fermi level, and states are counted down to −17 eV. A shell may have gaps between its marks, so its centre is a mean and needn't be a level. Weight in a distant band can pull a mark far out, and the centre too.", "Densities of states are of both spins, and are converged to about 5%, except beside narrow peaks and in dips. Those at the Fermi level are averaged over about 0.1 eV, so beside a steep edge they take in its tail.", "The rest of the states lies in shells that aren't named, such as most elements' outer s, or in no orbital, as between the atoms.", "These states are calculated without spin–orbit coupling, which would split Bi 6p, Sb 5p and Se 4p."], "structure": {"cell": {"a": 4.134, "b": 13.321, "c": 13.884}, "sites": [["Bi", "4c", 0, 0.0999, 0.25], ["Sb", "8f", 0, 0.3641, 0.0577], ["Se", "4a", 0, 0, 0], ["Se", "4c", 0, 0.456, 0.25], ["Se", "8f", 0, 0.2718, 0.6217]], "relaxed_in": "r²SCAN+rVV10", "starting_structure": "a calculated one from the Alexandria database"}, "values": {"filled_shells": {"Bi 6s": {"electrons_per_atom": 2.0, "centre_eV": -11.34, "lower_mark_eV": -13.9, "upper_mark_eV": -6.3}, "Bi 6p": {"electrons_per_atom": 2.5, "centre_eV": null, "lower_mark_eV": null, "upper_mark_eV": -0.5}, "Sb 5s": {"electrons_per_atom": 1.9, "centre_eV": -9.14, "lower_mark_eV": -13.2, "upper_mark_eV": -2.0}, "Sb 5p": {"electrons_per_atom": 2.5, "centre_eV": null, "lower_mark_eV": null, "upper_mark_eV": -1.5}, "Se 4p": {"electrons_per_atom": 4.5, "centre_eV": -3.58, "lower_mark_eV": -6.9, "upper_mark_eV": -1.6}}, "states_at_the_fermi_level_per_eV_per_atom": 0.45, "mean_states_per_eV_per_atom_in_ranges_from_the_fermi_level": {"−1.5 to 0 eV": 0.28, "−0.3 to 0 eV": 0.4, "0 to 0.3 eV": 0.45, "0 to 1.5 eV": 0.49}, "shares_at_the_fermi_level_percent": {"Sb 5p": 37, "Bi 6p": 33, "Se 4p": 20, "Sb 5s": 1, "the rest": 8}, "states_at_the_fermi_level_per_eV_per_atom_of_its_element": {"Bi 6s": 0.01, "Bi 6p": 1.05, "Sb 5s": 0.024, "Sb 5p": 0.59, "Se 4p": 0.16}}, "ground_state": {"method": "r²SCAN+rVV10", "program": "our DFT code", "energy_above_hull_meV_per_atom": 106, "magnetic_order": "none"}, "notes_on_the_results": {"notes": ["Part of Bi 6p lies far down, among the s bands, which pull its lower mark down to −10.0 eV, and can pull its centre too, which comes out at −3.87 eV, so neither is given as a value.", "Part of Sb 5p lies far down, among the s bands, which pull its lower mark down to −11.8 eV, and can pull its centre too, which comes out at −4.89 eV, so neither is given as a value.", "Within 1.5 eV of the Fermi level the density of states, per eV and atom and averaged over about 0.1 eV, is highest (0.69) at −1.35 eV. Within 1.5 eV of the Fermi level it is lowest (0.005) at −0.70 eV."]}, "run_times": {"this_property": ["Our DFT code, r²SCAN+rVV10 single point with density of states (14 atoms, 243 k-points, 1,445-point k-mesh for the density of states): 70 s on 16 vCPUs (AMD EPYC)."]}}